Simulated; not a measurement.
{"formula": "ScSe", "space_group": "Fm-3m", "property": "pair of antisites", "of": {"defect": "Sc and Se on each other's sites", "charge": 0}, "method": {"name": "r²SCAN supercell, relaxed in a fixed cell", "program": "dft", "known_error": "It wasn't checked against measurement; in seven tests a larger cell changed it by up to 0.34 eV, and may change it by more where the two atoms aren't neighbours or leave their sites."}, "notes": ["The remaining notes are on the crystal's structure and ground state.", "A real form can lie above another if it is made at high pressure or temperature. DFT can also misrank two forms, as r²SCAN puts rutile above anatase, and hcp Co above bcc."], "caution": "The crystal's structure or ground state is in some doubt; see the notes after the results.", "structure": {"cell": {"a": 5.46}, "sites": [["Sc", "4a", 0, 0, 0], ["Se", "4b", 0.5, 0.5, 0.5]], "relaxed_in": "r²SCAN", "starting_structure": "a measured one from the Crystallography Open Database"}, "values": {"energy_to_exchange_two_nearby_atoms_eV": null}, "ground_state": {"method": "r²SCAN", "program": "dft", "energy_above_hull_meV_per_atom": 33, "magnetic_order": "none"}, "notes_on_the_results": {"notes": ["Its energy isn't settled. The electrons or holes that it frees crowd the bands of so small a supercell, which can make its energy far too high. In a supercell of 54 atoms that repeats every 11.6 Å, the calculation gave 7.44 eV for the exchange of Sc–Se (4.73 Å). The cell's net moment changed by 3.12 μB. A lone swap's energy in this crystal may be very different, so nothing here counts as a value. A learned potential (PET-OMat) gave DFT its first guess.", "The remaining notes are on the crystal's structure and ground state.", "The crystal lies 33 meV per atom above another structure of this formula, one built by analogy with a form of ScTe, in space group P6_3/mmc."]}, "run_times": {"this_property": ["The learned potential PET-OMat, relaxations of a supercell with an antisite pair, 2 runs (54 atoms, 1 defect position): 37 to 50 s each on 16 vCPUs (AMD EPYC).", "r²SCAN relaxation in a fixed cell, 6 runs (54 atoms, 16 k-points): from 48 s (7 steps) to 3.1 min (spin-polarised, 6 steps) on 16 vCPUs (AMD EPYC), summing to 9.9 min.", "r²SCAN single point, 7 runs (54 atoms, spin-polarised): from 45 s (16 k-points) to 4.2 min (5×5×5 k-mesh) on 16 vCPUs (AMD EPYC), summing to 13 min.", "r²SCAN single point, 2 runs (2 atoms): 5 s (432 k-points) and 7 s (15×15×15 k-mesh) on 4 vCPUs (AMD EPYC).", "Together these used 6.6 vCPU-hours.", "Its runs, timed or not, include those on the perfect crystal."]}}